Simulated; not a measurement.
{"step": "cyclo[C(CH2CH3)CH2CH2CHCH]* → EtCpH* + H*", "abbreviations": {"EtCpH": "1-ethylcyclopentadiene, C7H10"}, "face": "Ru(10-11)", "about": "Part of a network of reactions for the thermal atomic layer deposition of Ru on itself. The slab was cut from the crystal at rev-vdW-DF2's lattice (a = 2.711, c = 4.276 Å), and is 6.5 Å thick, with its lowest 50% of atoms held. In rev-vdW-DF2 its surface energy is 10% above that of the lowest face that was tried, (0001). In rev-vdW-DF2's tests of this slab with Cl, CO and an adatom, a finer k-mesh than the energies' moved an energy of adsorption by up to 0.02 eV (1.0%), a wider cell (where the site was the same) by 0.008 eV (0.4%), and more held layers by 0.09 eV (4.8%), where the percentages are of those energies' mean size.", "method": "Plane-wave PAW DFT in our DFT code. rev-vdW-DF2 made the structures and vibrations, from starts that learned potentials proposed, and r²SCAN+rVV10, optB88-vdW and RPBE are single points on those structures. optB88-vdW is close kin to rev-vdW-DF2, so their agreement shows little, and RPBE has no dispersion, so it binds large fragments too weakly. A star marks what is adsorbed. Each fragment is alone in its cell on a clean face, where a film that grows is crowded and rough. Energies are electronic, with no zero-point energy unless they say so. The slab is Ru56, with its lowest 28 atoms held, in a cell of 0.93 nm² by 25 Å, with a dipole correction. Its k-mesh is 2×2 shifted for structures and 3×3 for energies, which are extrapolated from a Gaussian smearing of 0.2 eV. Each energy had a search for lower electronic states. rev-vdW-DF2's also tested for a magnet, and the other methods have spin only where it found one. Wavenumbers are with the slab held still, so by the reduced mass the stretch of a bond to one of its atoms is too low, by up to about half where that atom is much the lighter. Reactants and products are each at their lowest found, and apart, from runs that aren't among those timed here. Atoms count as bonded within 1.22 times the sum of their covalent radii plus 0.1 Å, and hollows of different stacking aren't told apart.", "search": "The learned potential PET-MAD began 18 scans and 40 guesses with the bonds half made, and refined the lowest, which it also tried at 24 other places. Another learned potential climbed from 32 copies of the lowest tops. DFT tried 4 of the lowest paths, and a lower one may exist. Moves between sites and conformers are taken to be faster than the step. One calculator jumped between all these structures, which is the likely cause of any warning on its trajectory's energy.", "known_errors": ["Against 15 barriers of small molecules on Ru, Rh, Ir and NiAl, derived from measurements (three are those of functionals that match molecular beams, one of them RPBE), the mean absolute error was 0.41 eV (46% of the mean size) in rev-vdW-DF2, 0.50 (55%) in r²SCAN+rVV10, 0.35 (39%) in optB88-vdW and 0.16 (18%) in RPBE. On average rev-vdW-DF2 put the 7 from the gas 0.56 eV (77%) too low, the 5 splittings on the surface 0.29 eV (31%) too low and the 3 recombinations 0.28 eV (22%) too high. In rev-vdW-DF2, 29 differences between them of over 0.2 eV (0.87 on average) were 58% off, and 86% had the right sign. So rev-vdW-DF2 missed our pass mark (0.2 eV and 25%, with differences under 50% off and 85% right in sign). RPBE met it. Trends between faces are barely tested. No measured case had a halogen, a precursor or a large ligand, or was on Mo or a silicide.", "A random 162 steps were searched again on PET-MAD alone, about three times as hard and from another seed. In rev-vdW-DF2 its top was over 0.1 eV lower (about 14% of a typical barrier) in 24, and that much higher in 11. Only 10 of the lower ones were converged saddles that lead to the products, and those were at most 0.5 eV lower.", "As a test of the program alone, VASP made r²SCAN+rVV10 single points on the same structures for 1099 steps of smaller fragments without spin. Its barriers differed from our DFT code's by a mean 0.004 eV (0.6% of their mean size), and by at most 0.03."], "outcome": "The top is a saddle that was converged on DFT's forces, with a negative curvature along its mode. DFT relaxations from its two sides gave the structures before and after it. Those could stop at 0.05 eV/Å, so either may be a shelf and no true minimum.", "top_above_the_reactants_eV": {"rev-vdW-DF2": 0.12, "r²SCAN+rVV10": 0.13, "optB88-vdW": 0.14, "RPBE": 0.15, "range": "0.03 eV, 22% of their mean size (0.02 eV without RPBE)"}, "reaction_energy_eV": {"rev-vdW-DF2": -0.6, "r²SCAN+rVV10": -0.74, "optB88-vdW": -0.49, "RPBE": -0.27, "range": "0.47 eV, 90% of their mean size (0.25 eV without RPBE)", "signs": "agree"}, "rates": {"about": "By transition-state theory, at kT/h over the highest in free energy of the top and the two sides, with no tunnelling, diffusion or count of equivalent paths. Where two fragments meet, a constant is per site, and is to be multiplied by both coverages. The adsorbate's atoms vibrate harmonically on a rigid slab, with imaginary modes and those under 50 cm⁻¹ raised to that, which understates the entropy of what is loosely bound.", "°C": [200, 300, 400], "forward": {"rev-vdW-DF2_zero_point_change_to_the_top_eV": -0.1, "rev-vdW-DF2_prefactor_over_the_top_at_300_°C_per_s": "9.6e+12", "log10_rate_constant_per_s": {"rev-vdW-DF2": [12.7, 12.8, 12.9], "r²SCAN+rVV10": [12.6, 12.7, 12.8], "optB88-vdW": [12.4, 12.6, 12.7], "RPBE": [12.4, 12.6, 12.7], "range": [0.3, 0.2, 0.2], "range_without_RPBE": [0.3, 0.2, 0.2]}}, "backward": {"rev-vdW-DF2_zero_point_change_to_the_top_eV": 0.04, "rev-vdW-DF2_prefactor_over_the_top_at_300_°C_per_s": "2.3e+13", "log10_rate_constant_per_s": {"rev-vdW-DF2": [5.2, 6.7, 7.7], "r²SCAN+rVV10": [3.6, 5.3, 6.6], "optB88-vdW": [6.1, 7.4, 8.4], "RPBE": [8.4, 9.3, 10.0], "range": [4.8, 4.0, 3.4], "range_without_RPBE": [2.5, 2.1, 1.8]}}}, "in_rev-vdW-DF2": {"apart": {"cyclo[C(CH2CH3)CH2CH2CHCH]*": "C to 1 Ru (×2); C to 2 Ru (×2); H to 1 Ru", "EtCpH*": "C to 1 Ru (×2); C to 2 Ru (×2); H to 1 Ru", "H*": "H to 3 Ru"}, "along_the_path": {"before": {"eV_against_the_top_on_the_structures_mesh": -0.12, "parting_C13–H15_Å": 1.2, "bonded": "C to 1 Ru (×2); C to 2 Ru (×2); H to 1 Ru"}, "top": {"eV_against_the_top_on_the_structures_mesh": 0.0, "parting_C13–H15_Å": 1.52, "bonded": "C to 1 Ru (×2); C to 2 Ru (×2); H to 1 Ru"}, "after": {"eV_against_the_top_on_the_structures_mesh": -0.47, "parting_C13–H15_Å": 2.43, "bonded": "C to 1 Ru (×2); C to 2 Ru (×2); H to 3 Ru"}}, "at_the_top": {"bonds_to_the_slab_Å": {"C8–Ru(s)": [2.16], "C9–Ru(s)": [2.19, 2.39], "C11–Ru(s)": [2.19, 2.47], "C13–Ru(s)": [2.23], "H15–Ru(s)": [1.69]}, "own_bonds_Å": {"C1–C5": 1.53, "C5–C8": 1.51, "C8–C9": 1.47, "C9–C11": 1.49, "C11–C13": 1.47, "C8–C16": 1.53, "C13–C16": 1.53}, "bader_charge_e": -0.42, "bader_charges_e": {"C1": 0.02, "C5": 0.05, "C8": -0.1, "C9": -0.21, "C11": -0.19, "C13": -0.09, "C16": 0.05}, "work_function_eV": {"clean": 5.2, "with_it": 4.08}, "d_band_centre_of_the_bonded_atoms_when_clean_eV": -1.38, "largest_move_of_a_slab_atom_Å": 0.13, "wavenumbers_cm-1": "862i 66 87 119 132 180 231 239 259 341 393 413 426 507 541 607 711 739 768 862 885 897 918 935 943 1005 1020 1036 1068 1086 1138 1158 1197 1218 1233 1246 1284 1310 1355 1397 1407 1427 1437 1790 2713 2785 2796 2857 2859 2886 2953 2974 3010 3038", "structure_Å": "C1 0.00 0.00 3.32; H2 -0.64 0.04 2.42; H3 -0.45 -0.71 4.03; H4 -0.02 1.00 3.78; C5 1.42 -0.41 2.96; H6 1.91 0.38 2.34; H7 2.04 -0.47 3.88; C8 1.52 -1.74 2.24; C9 2.78 -2.24 1.68; H10 3.74 -1.70 1.90; C11 2.76 -3.73 1.71; H12 3.70 -4.29 1.96; C13 1.51 -4.17 2.34; H14 1.52 -5.07 2.96; H15 0.43 -4.76 1.45; C16 0.82 -2.93 2.90; H17 -0.27 -2.92 2.77; H18 1.02 -2.89 4.00; Ru(s) 1.40 -1.65 0.09; Ru(s) 4.08 -1.68 -0.24; Ru(s) 4.09 -4.40 -0.25; Ru(s) 1.42 -4.42 0.12"}}, "run_times": ["a search for a fragment's poses with the learned potential PET-MAD (74 atoms): 387 s on 16 vCPUs (AMD EPYC).", "a search for a step's saddles with the learned potential PET-MAD (74 atoms): 478 s on 16 vCPUs (Intel Xeon).", "rev-vdW-DF2 search for a saddle and its ends in our DFT code, with the learned potential PET-MAD choosing the steps, 2 runs (74 atoms): 287 to 1,337 s each on 16 vCPUs (AMD EPYC, Intel Xeon).", "rev-vdW-DF2 relaxation of a slab in our DFT code (56 atoms): 27 s on 16 vCPUs (AMD EPYC).", "rev-vdW-DF2 single point on a slab in our DFT code, with a search for lower electronic states, 3 runs (56 to 74 atoms): 19 to 386 s each on 16 vCPUs (AMD EPYC, Intel Xeon).", "r²SCAN+rVV10 single point on a slab in our DFT code, with a search for lower electronic states, 2 runs (56 to 74 atoms): 107 to 425 s each on 16 vCPUs (AMD EPYC, Intel Xeon).", "optB88-vdW single point on a slab in our DFT code, with a search for lower electronic states, 2 runs (56 to 74 atoms): 57 to 68 s each on 16 vCPUs (AMD EPYC, Intel Xeon).", "RPBE single point on a slab in our DFT code, with a search for lower electronic states, 2 runs (56 to 74 atoms): 29 to 119 s each on 16 vCPUs (AMD EPYC, Intel Xeon).", "searches for saddles and their ends with a learned potential, and not DFT (74 atoms): 13 s on one shared H100.", "rev-vdW-DF2 force constants of an adsorbate by finite differences in our DFT code, 3 runs (74 atoms): 670 to 1,257 s each on 16 vCPUs (AMD EPYC, Intel Xeon)."]}